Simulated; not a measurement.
{"formula": "Yb2GeS4", "space_group": "P2_1/m", "property": "Bader charges", "method": {"name": "r²SCAN, with Bader's analysis of the density", "program": "our DFT code", "known_error": "In our tests on over 100 crystals, our DFT code's and VASP's mean charges of an element differed by 0.01 e in the median, and by about 0.3 e at most, in perchlorates, where our DFT code's match a calculation with all the electrons."}, "notes": ["A Bader charge is not an oxidation state: in a salt it's usually smaller, and in an alloy it also counts how the atoms share the space.", "Our own script averages the atoms' charges, and gives any maximum of the density on a bond between two like atoms of a non-metal or metalloid to those atoms.", "The values leave out spin–orbit coupling.", "The remaining notes are on the crystal's structure and ground state.", "A real form can lie above another if it is made at high pressure or temperature. DFT can also misrank two forms, as r²SCAN puts rutile above anatase, and hcp Co above bcc.", "r²SCAN binds trivalent Yb too weakly, by about 0.6 eV for each Yb atom beyond its usual error, and divalent YbCl₂ by 0.4, in our tests against measurement.", "r²SCAN puts ytterbium's filled 4f states too high, so the real gap may be much wider than r²SCAN's."], "caution": "The crystal's structure or ground state is in some doubt; see the notes after the results.", "structure": {"cell": {"a": 6.497, "b": 6.621, "c": 7.613, "beta": 107.28}, "sites": [["Yb", "2e", 0.2215, 0.25, 0.0563], ["Yb", "2e", 0.2389, 0.25, 0.5584], ["Ge", "2e", 0.7528, 0.25, 0.1905], ["S", "2e", 0.5626, 0.25, 0.3871], ["S", "2e", 0.5646, 0.25, 0.897], ["S", "4f", 0.0088, 0.0023, 0.7487]], "relaxed_in": "r²SCAN", "starting_structure": "a calculated one from the Materials Project"}, "values": {"mean_charges_e": {"Yb": 1.58, "Ge": 1.36, "S": -1.13}, "mean_basin_volumes_Å3": {"Yb": 16.5, "Ge": 12.1, "S": 27.8}}, "ground_state": {"method": "r²SCAN", "program": "our DFT code", "energy_above_hull_meV_per_atom": 112, "magnetic_order": "none"}, "notes_on_the_results": {"notes": ["The remaining notes are on the crystal's structure and ground state.", "Another structure of this formula, one built by analogy with a form of Ca₂GeS₄, in space group Pnma, lies 103 meV per atom below the crystal."]}, "run_times": {"this_property": ["Our DFT code, r²SCAN single point with Bader charges (14 atoms, 300 k-points): 24 s on 16 vCPUs (AMD EPYC)."]}}